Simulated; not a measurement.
{"formula": "Na2Mn3Cl8", "space_group": "R-3m", "property": "infrared spectrum", "method": {"name": "r²SCAN+U (U = 1.7 eV on Mn), from the harmonic vibrations at Γ and the Born charges, with those charges from Berry phases, and with the electronic permittivity in HSE06", "program": "dft", "known_error": "In our tests of r²SCAN on 200 measured infrared and Raman lines of 41 crystals, half of the frequencies were within 1.6% and nine in ten within 7%, soft ones worst, but no intensity was compared with a measurement; none of those tests was on a magnet."}, "notes": ["By symmetry, the optical modes are 4A1g + 5Eg, seen in Raman spectra alone; 5A2u + 7Eu, seen in infrared spectra alone; and 2A1u + A2g, seen in neither.", "Only a few kinds of bond are examined in naming a mode's motion, so it may also stretch others.", "The lines are at their harmonic, transverse frequencies. Stability away from Γ wasn't calculated. Intensities are areas, averaged over directions and for a mole of the formula as it's written. A relative one has the largest as 100, and is null where symmetry forbids the line. Brackets give the direction of the field that is absorbed. Only the main shares of the kinetic energy are given.", "The remaining notes are on the crystal's structure and ground state.", "In our tests on five chlorides and bromides, the gap in r²SCAN with a U was up to 1.5 eV too narrow.", "r²SCAN+U can choose the wrong magnetic order, or give one to a crystal that really has none."], "caution": "Some of these results are doubtful; see the notes after them.", "values": {"infrared_active_lines": 12, "strongest_line_cm-1": 179, "its_intensity_km_per_mol": 933, "total_intensity_km_per_mol": 2003, "highest_polar_longitudinal_frequency_cm-1": 285, "lines": [{"frequency_cm-1": 64, "symmetry": "A1u", "relative_intensity": null, "raman_active": false, "kinetic_energy": "Mn 67%, Cl 33%"}, {"frequency_cm-1": 81, "symmetry": "Eu (⊥ c)", "relative_intensity": 0, "raman_active": false, "kinetic_energy": "Mn 49%, Cl 39%"}, {"frequency_cm-1": 100, "symmetry": "Eu (⊥ c)", "relative_intensity": 0, "raman_active": false, "kinetic_energy": "Mn 46%, Na 27%, Cl 27%"}, {"frequency_cm-1": 106, "symmetry": "Eg", "relative_intensity": null, "raman_active": true, "kinetic_energy": "Cl 95%"}, {"frequency_cm-1": 122, "symmetry": "A1g", "relative_intensity": null, "raman_active": true, "kinetic_energy": "Na 75%, Cl 25%"}, {"frequency_cm-1": 125, "symmetry": "A2g", "relative_intensity": null, "raman_active": false, "kinetic_energy": "Cl 100%", "motion": "stretches Mn–Cl"}, {"frequency_cm-1": 128, "symmetry": "A2u (∥ c)", "relative_intensity": 1, "raman_active": false, "kinetic_energy": "Cl 66%, Mn 22%"}, {"frequency_cm-1": 130, "symmetry": "Eg", "relative_intensity": null, "raman_active": true, "kinetic_energy": "Cl 100%", "motion": "stretches Mn–Cl"}, {"frequency_cm-1": 131, "symmetry": "Eu (⊥ c)", "relative_intensity": 1, "raman_active": false, "kinetic_energy": "Cl 58%, Mn 42%"}, {"frequency_cm-1": 145, "symmetry": "Eg", "relative_intensity": null, "raman_active": true, "kinetic_energy": "Na 93%"}, {"frequency_cm-1": 151, "symmetry": "Eu (⊥ c)", "relative_intensity": 38, "raman_active": false, "kinetic_energy": "Na 50%, Cl 29%, Mn 21%"}, {"frequency_cm-1": 152, "symmetry": "A2u (∥ c)", "relative_intensity": 28, "raman_active": false, "kinetic_energy": "Cl 46%, Na 45%"}, {"frequency_cm-1": 173, "symmetry": "A1g", "relative_intensity": null, "raman_active": true, "kinetic_energy": "Cl 98%"}, {"frequency_cm-1": 176, "symmetry": "Eg", "relative_intensity": null, "raman_active": true, "kinetic_energy": "Cl 100%"}, {"frequency_cm-1": 179, "symmetry": "Eu (⊥ c)", "relative_intensity": 100, "raman_active": false, "kinetic_energy": "Cl 54%, Mn 46%", "motion": "stretches Mn–Cl"}, {"frequency_cm-1": 183, "symmetry": "A1u", "relative_intensity": null, "raman_active": false, "kinetic_energy": "Cl 67%, Mn 33%", "motion": "stretches Mn–Cl"}, {"frequency_cm-1": 189, "symmetry": "A1g", "relative_intensity": null, "raman_active": true, "kinetic_energy": "Cl 80%, Na 20%"}, {"frequency_cm-1": 200, "symmetry": "A2u (∥ c)", "relative_intensity": 5, "raman_active": false, "kinetic_energy": "Cl 37%, Mn 33%, Na 31%"}, {"frequency_cm-1": 207, "symmetry": "Eu (⊥ c)", "relative_intensity": 9, "raman_active": false, "kinetic_energy": "Cl 85%", "motion": "stretches Mn–Cl"}, {"frequency_cm-1": 227, "symmetry": "Eu (⊥ c)", "relative_intensity": 10, "raman_active": false, "kinetic_energy": "Cl 51%, Mn 48%", "motion": "stretches Mn–Cl"}, {"frequency_cm-1": 230, "symmetry": "Eg", "relative_intensity": null, "raman_active": true, "kinetic_energy": "Cl 99%", "motion": "stretches Mn–Cl"}, {"frequency_cm-1": 245, "symmetry": "A1g", "relative_intensity": null, "raman_active": true, "kinetic_energy": "Cl 97%"}, {"frequency_cm-1": 247, "symmetry": "A2u (∥ c)", "relative_intensity": 18, "raman_active": false, "kinetic_energy": "Cl 53%, Mn 45%", "motion": "stretches Mn–Cl"}, {"frequency_cm-1": 249, "symmetry": "A2u (∥ c)", "relative_intensity": 5, "raman_active": false, "kinetic_energy": "Mn 58%, Cl 41%", "motion": "stretches Mn–Cl"}]}, "structure": {"cell": {"a": 7.46, "c": 19.616}, "sites": [["Na", "6c", 0, 0, 0.3418], ["Mn", "9d", 0.5, 0, 0.5], ["Cl", "6c", 0, 0, 0.0952], ["Cl", "18h", 0.1585, 0.8415, 0.2399]], "relaxed_in": "r²SCAN+U (U = 1.7 eV on Mn)", "starting_structure": "a measured one from the Crystallography Open Database"}, "ground_state": {"method": "r²SCAN+U", "program": "dft", "energy_above_hull_meV_per_atom": 1, "magnetic_order": "antiferromagnetic", "kind_of_order_is_decided_in_this_method": false}, "notes_on_the_results": {"notes": ["Those differ slightly, which adds to the error of any difference between the runs, and can by itself fail a check.", "The field's k-mesh was a little too coarse. So HSE06's response is corrected by half of the change that PBEsol+U shows from that mesh to a converged one, since HSE06's electronic permittivity changed by about that share in our tests. Uncorrected, the mean electronic permittivity is 2.74. In our tests HSE06's electronic permittivity was 5% below the measured one in MnO, and 7 to 25% below PBEsol+U's in four oxides.", "The Born charges, as means over directions and each element's atoms, are 1.18 for Na, 2.17 for Mn and −1.11 for Cl. A line's dipole needn't follow from the mean Born charges, since their principal values run from 1.55 to 2.76 for Mn and from −1.34 to −0.73 for Cl.", "The remaining notes are on the crystal's structure and ground state.", "The magnetic order is undecided, since the lowest states are too close to rank with confidence.", "The gap depends on the order: in r²SCAN+U and on the same k-points, another state, with a net moment of 15.0 μB per formula unit, has a gap that is 0.06 eV narrower."]}, "run_times": {"this_property": ["r²SCAN+U finite-difference Γ-point phonons with their ground state (26 atoms, 25 k-points, spin-polarised): 2.8 min on 16 vCPUs (AMD EPYC).", "r²SCAN+U single point with Berry-phase polarisation (26 atoms, 3×3×3 k-mesh, spin-polarised): 29 s on 4 vCPUs (Intel Xeon).", "r²SCAN+U single point with Berry-phase polarisation, 10 runs (26 atoms, 3×3×3 k-mesh, spin-polarised): 17 to 37 s each on 16 vCPUs, summing to 4.9 min.", "HSE06 single point (26 atoms, 4 k-points, spin-polarised): 37 s on 16 vCPUs (Intel Xeon).", "HSE06 DFPT permittivity and Born charges with their ground state (26 atoms, 4 k-points, spin-polarised): 12 min on 32 vCPUs (Intel Xeon).", "PBEsol+U single point (26 atoms, 25 k-points, spin-polarised): 15 s on 4 vCPUs (AMD EPYC).", "PBEsol+U single point (26 atoms, 64 k-points, spin-polarised): 9 s on 16 vCPUs (Intel Xeon).", "PBEsol+U single point with band energies, 2 runs (26 atoms, 64 k-points, spin-polarised): 12 s (bands at 4 k-points) and 21 s (bands at 26 k-points) on 16 vCPUs (Intel Xeon).", "PBEsol+U DFPT permittivity and Born charges with their ground state (26 atoms, 4 k-points, spin-polarised): 71 s on 16 vCPUs (Intel Xeon).", "PBEsol+U DFPT permittivity and Born charges with their ground state (26 atoms, 25 k-points, further k-points of its own for the field's response, spin-polarised): 63 s on 16 vCPUs (Intel Xeon).", "Together these used 9.5 vCPU-hours."]}}